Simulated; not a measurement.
{"formula": "SmBO3", "space_group": "P-1", "property": "electric field gradients and quadrupole couplings", "method": {"name": "r²SCAN", "program": "our DFT code", "known_error": "In our tests on 74 crystals, 83 quadrupole couplings of various elements lay typically 10% from the measured ones, and within 25% four times in five, though small ones can be far off."}, "notes": ["The gradients are for atoms at rest. Vzz is the tensor's principal value of largest size. A coupling is the size of eQVzz/h, for the isotope's tabulated quadrupole moment Q (Stone, IAEA, INDC(NDS)-0833, 2021). A site's number counts its element's sites in the structure's order.", "Any hyperfine field from the 4f moments of Sm is left out.", "The remaining notes are on the crystal's structure and ground state.", "A measured crystal that otherwise matches it is reported with a distortion to a lower symmetry, which the calculated one lacks.", "A real form can lie above another if it is made at high pressure or temperature. DFT can also misrank two forms, as r²SCAN puts rutile above anatase, and hcp Co above bcc.", "Sm is calculated as trivalent, with its 4f electrons held in the core, so their moment and levels are left out. Its PAW file is pslibrary's, regenerated with an added f projector that was set by agreement with VASP.", "Sm's empty 4f level may really lie below the conduction band, and narrow the gap.", "The gap in r²SCAN is usually too narrow, unless a real 4f level lies inside it."], "caution": "Some of these results are doubtful; see the notes after them.", "structure": {"cell": {"a": 6.234, "b": 6.487, "c": 6.492, "alpha": 93.09, "beta": 107.9, "gamma": 107.44}, "sites": [["Sm", "2i", 0.0589, 0.3455, 0.271], ["Sm", "2i", 0.4377, 0.2178, 0.8133], ["B", "2i", 0.0228, 0.7861, 0.2405], ["B", "2i", 0.4906, 0.2712, 0.2763], ["O", "2i", 0.0305, 0.0262, 0.7706], ["O", "2i", 0.0892, 0.3636, 0.6464], ["O", "2i", 0.1499, 0.7169, 0.1281], ["O", "2i", 0.3752, 0.3845, 0.1279], ["O", "2i", 0.3781, 0.8343, 0.7971], ["O", "2i", 0.4541, 0.2662, 0.4708]], "relaxed_in": "r²SCAN", "starting_structure": "a calculated one from the Materials Project"}, "values": {"sites": {"Sm1": {"Vzz_1e21_V_per_m2": null}, "Sm2": {"Vzz_1e21_V_per_m2": null}, "B1": {"Vzz_1e21_V_per_m2": 2.69, "asymmetry": 0.19, "Vzz_axis": "at 87° to its shortest bond (to O)", "isotope": "11B", "quadrupole_coupling_size_MHz": 2.64, "highest_NQR_line_MHz": 1.33}, "B2": {"Vzz_1e21_V_per_m2": 2.69, "asymmetry": 0.2, "Vzz_axis": "at 89° to its shortest bond (to O)", "isotope": "11B", "quadrupole_coupling_size_MHz": 2.64, "highest_NQR_line_MHz": 1.33}, "O1": {"Vzz_1e21_V_per_m2": -5.76, "asymmetry": 0.81, "isotope": "17O", "quadrupole_coupling_size_MHz": 3.56, "highest_NQR_line_MHz": 0.972}, "O2": {"Vzz_1e21_V_per_m2": -4.68, "asymmetry": 0.9, "isotope": "17O", "quadrupole_coupling_size_MHz": 2.9, "highest_NQR_line_MHz": 0.779}, "O3": {"Vzz_1e21_V_per_m2": 5.13, "asymmetry": 0.9, "isotope": "17O", "quadrupole_coupling_size_MHz": 3.17, "highest_NQR_line_MHz": 0.853}, "O4": {"Vzz_1e21_V_per_m2": 4.43, "asymmetry": 0.92, "isotope": "17O", "quadrupole_coupling_size_MHz": 2.74, "highest_NQR_line_MHz": 0.735}, "O5": {"Vzz_1e21_V_per_m2": -4.77, "asymmetry": 0.91, "isotope": "17O", "quadrupole_coupling_size_MHz": 2.96, "highest_NQR_line_MHz": 0.793}, "O6": {"Vzz_1e21_V_per_m2": -5.81, "asymmetry": 0.64, "isotope": "17O", "quadrupole_coupling_size_MHz": 3.59, "highest_NQR_line_MHz": 1.01}}}, "ground_state": {"method": "r²SCAN", "program": "our DFT code", "energy_above_hull_meV_per_atom": 10, "magnetic_order_without_4f_moments": "none"}, "notes_on_the_results": {"notes": ["In 10²¹ V/m², Vzz comes out as +14.6 (asymmetry 0.43) at Sm1 and −10.8 (asymmetry 0.31) at Sm2. That isn't given as a value, since the 4f electrons are frozen as a round shell, which leaves out their own gradient.", "By Löwdin's projections, B1's p orbital along the axis of Vzz holds 0.53 electrons, and the two across it 0.65 each on average; B2's p orbital along the axis of Vzz holds 0.54 electrons, and the two across it 0.65 each on average. These counts move charge from anions to cations, so they compare only between sites with like neighbours, and to about 0.03 electron. In our tests an imbalance of under 0.2 electron followed the gradient poorly.", "Where the asymmetry is near 1, Vzz's sign and axis say little.", "The remaining notes are on the crystal's structure and ground state.", "The crystal lies 10 meV per atom above another structure of this formula, one built by analogy with a form of GdBO₃, in space group C2/c."]}, "run_times": {"this_property": ["Our DFT code, r²SCAN single point with electric field gradients (20 atoms, 180 k-points): 18 s on 16 vCPUs (AMD EPYC).", "Our DFT code, r²SCAN single point (20 atoms, 180 k-points): 14 s on 16 vCPUs (AMD EPYC).", "Together these used 8.5 vCPU-minutes."]}}